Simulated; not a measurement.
{"formula": "Cs3Cu2Cl5", "space_group": "Pnma", "property": "Bader charges", "method": {"name": "r²SCAN+rVV10, with Bader's analysis of the density", "program": "our DFT code", "known_error": "In our tests on over 100 crystals, our DFT code's and VASP's mean charges of an element differed by 0.01 e in the median, and by about 0.3 e at most, in perchlorates, where our DFT code's match a calculation with all the electrons."}, "notes": ["A Bader charge is not an oxidation state: in a salt it's usually smaller, and in an alloy it also counts how the atoms share the space.", "Our own script averages the atoms' charges, and gives any maximum of the density on a bond between two like atoms of a non-metal or metalloid to those atoms.", "The remaining notes are on the crystal's structure and ground state.", "r²SCAN binds monovalent Cu in halides too weakly against divalent Cu and the metal, by 0.3 to 0.5 eV for each Cu atom in our tests against measurement. So it makes the real CuCl, CuBr and CuI unstable, and halides with less Cu too stable.", "r²SCAN+rVV10 puts Cu's and Ag's filled d levels too high, so such a compound's gap is typically 1 to 2 eV too narrow, and can close."], "caution": "The crystal's structure or ground state is in some doubt; see the notes after the results.", "structure": {"cell": {"a": 9.154, "b": 10.459, "c": 12.788}, "sites": [["Cs", "4c", 0.1011, 0.25, 0.0486], ["Cs", "8d", 0.0402, 0.5116, 0.3182], ["Cu", "4c", 0.202, 0.25, 0.4435], ["Cu", "4c", 0.2627, 0.25, 0.6315], ["Cl", "4c", 0.1773, 0.25, 0.7928], ["Cl", "4c", 0.3018, 0.25, 0.2858], ["Cl", "4c", 0.4686, 0.25, 0.0091], ["Cl", "8d", 0.191, 0.564, 0.051]], "relaxed_in": "r²SCAN+rVV10", "starting_structure": "a measured one from the Crystallography Open Database"}, "values": {"mean_charges_e": {"Cs": 0.86, "Cu": 0.56, "Cl": -0.74}, "mean_basin_volumes_Å3": {"Cs": 37.2, "Cu": 14.3, "Cl": 32.7}}, "ground_state": {"method": "r²SCAN+rVV10", "program": "our DFT code", "energy_above_hull_meV_per_atom": 9, "magnetic_order": "none"}, "notes_on_the_results": {"notes": ["The remaining notes are on the crystal's structure and ground state.", "The crystal's relaxation moved far from the starting structure."]}, "run_times": {"this_property": ["Our DFT code, r²SCAN+rVV10 single point with Bader charges (40 atoms, 36 k-points): 48 s on 16 vCPUs (AMD EPYC)."]}}